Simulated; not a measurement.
{"film": "amorphous In–Ga–Zn oxide (In:Ga:Zn = 2:1:3)", "defect": "an oxygen vacancy", "method": "Plane-wave PAW DFT in VASP 6.6.1, with the potentials In_d, Ga_d_GW, Zn, O and H, at 450 eV, in a periodic amorphous cell of about 72 metal atoms, made self-consistent at the one k-point (¼, ¼, ¼). Each run begins with a rough one in PBEsol, which in a charged cell gives a BRMIX warning, as it starts from neutral atoms. Every run is a single point at a structure that r²SCAN relaxed in our DFT code, in a cell that a learned potential had quenched. A defect's structure is a minimum from a search about one site. It needn't be the lowest there, nor its charge the stable one. The cell has one defect for about 100 O, and a uniform background cancels any charge. Its O are matched to the perfect film's by the least movement, which also names any vacant site, and a distance from the defect is from the nearest of that site and its H. The O K edge is the absorption of X-rays by one O's 1s electron, in the dipole approximation, as the mean of three polarisations. The cell is made self-consistent, without spin, with a whole 1s electron or half of one taken from that O and from the cell, in the meta-GGA r²SCAN or LAK. With that density held, the empty levels are found at four special k-points. A line's energy is its level, plus the cost in total energy of the whole hole in the same functional, plus one constant for each method, which puts crystalline ZnO's highest peak at 537.6 eV, the median of seven published spectra, which span 1.1 eV. Lines are Gaussians, 1 eV wide at half height, and there are no vibrations or excitations of a second electron. Everything is for 528 to 548 eV. The edge is where the cross-section first reaches 0.25 Mb, the mean energy is weighted by it, and a peak is a maximum that stands out by 3% of the highest. An initial-state shift is the depth of r²SCAN's 1s level with no hole, less the mean in the perfect cell. For that, the levels of the half of the atoms that lie furthest from the defect are aligned with the perfect cell's. The O is the hydroxyl's, or at a vacancy the one within 4 Å whose level the vacancy changes most, up or down. It's compared with the O at the same site of the perfect film. A film's spectrum would be the mean over all its O. In, Ga and Zn count as bonded to O within 2.65, 2.35 and 2.5 Å, and to H within 2.45, 2.2 and 2.25, and H to O within 1.3.", "film's_making": "The film is modelled by 7 cubic, periodic and stoichiometric cells of 162 atoms, with no surface and no hydrogen of their own. A learned potential cooled each from a melt, at 10 K/ps from 1,900 to 700 K, at no pressure. 3 more of this film's cells were dropped for beginning to crystallise. r²SCAN relaxed the cells to zero pressure, though a cube keeps a shear stress of about 1 GPa, and aged them: it put a vacancy (neutral, and +2) or a proton at each O, or a hydride beside each metal atom, relaxed, undid that and relaxed again, and kept any form that was over 0.04 eV lower with no O–O or metal–metal bond. A wider search can still find lower ones. A sputtered or ALD film isn't made so, and its structure may differ.", "known_errors": "At three sites in r²SCAN with a whole hole, a 3×3×3 mesh in place of the four k-points changed the cross-section by 1% on average, and moved the edge and peaks by at most 0.1 eV, though a faint peak can come or go. No larger cell was tried, and no second code has repeated a spectrum.", "lab_check": "Six measured peaks of crystalline β-Ga₂O₃, In₂O₃ and Mg(OH)₂ were compared with our nearest ones. On the scale that we had fixed beforehand, from the highest peaks of ZnO and MgO, r²SCAN's with a whole hole were 1.0 eV off on average, or 30% of the peaks' spacing, which misses our bar of 15%. That matched different peaks of MgO, so after seeing the spectra we set the scale here on ZnO alone. On it the miss is 0.5 eV (15%) with a whole hole in either functional, which is no fresh test. Half a hole does as well on the oxides, but gives no separate first peak in the hydroxide. The heights weren't checked, and we found no measured spectrum of a film like these or of a defect.", "series": "O K edges: oxygen vacancies in amorphous In–Ga–Zn oxide (In:Ga:Zn = 2:1:3)", "cell": {"name": "cell 2, site 126", "atoms_with_no_defect": "In24 Ga12 Zn36 O90", "side_Å": 12.63, "film's_density_g/cm³": 6.06}, "charge": "0", "metals_about_the_vacant_site_in_the_perfect_film": "In2Zn2", "atoms_within_4_Å_of_the_defect_or_described_below,_by_their_numbers_in_this_cell,_xyz_in_Å": "the vacant site: 0.00 0.00 0.00; Zn 65: -0.80 -0.78 1.16; In 8: 0.98 -1.12 -0.72; O 151: -1.92 0.87 1.10; In 19: -0.92 2.17 -0.36; Zn 36: 1.54 0.94 1.65; O 114: 0.60 1.96 -1.78; O 81: 0.62 -0.51 2.60; O 100: 2.80 0.63 0.23; O 143: 0.20 2.40 1.65; O 77: -0.29 -0.53 -3.07; O 119: -1.71 -2.45 1.56; O 85: 2.55 -2.11 0.68; O 101: -1.98 1.77 -2.13; O 105: 2.45 -0.94 -2.18; O 153: 0.68 -3.26 -1.15; Zn 52: -1.45 2.06 2.68; Zn 55: 1.74 -2.18 2.44; Zn 57: -0.70 -3.69 0.30; In 12: -1.82 -1.83 -2.76; O 147: -2.43 -2.75 -0.99; Ga 26: 3.58 0.55 -1.64", "about_this_form": ["In r²SCAN this form's highest filled level lies 0.3 to 0.7 eV under the conduction edge. "], "O": "atom 101", "is": "the most changed O within 4 Å", "neighbours_(and_how_many_O_each_metal_has)": "In at 2.00 Å (6 O), In at 2.10 Å (6 O), In at 2.10 Å (5 O)", "from_the_defect_Å": 3.4, "in_the_perfect_film": "In at 2.03 Å (6 O), In at 2.19 Å (6 O), In at 2.20 Å (6 O), In at 2.35 Å (5 O)", "moved_from_there_Å": 0.76, "initial-state_shift_in_r²SCAN_eV": -0.57, "of_which_the_change_from_the_perfect_film_eV": -0.63, "absorption_in_the_perfect_film": {"cross-section_in_Mb_at_every_0.5_eV_from_528_eV": {"r²SCAN, whole hole": "0.00 0.00 0.00 0.00 0.00 0.02 0.06 0.17 0.42 0.82 1.14 1.11 0.85 0.61 0.53 0.60 0.66 0.77 0.81 0.69 0.55 0.49 0.50 0.54 0.62 0.62 0.55 0.47 0.40 0.34 0.30 0.27 0.28 0.33 0.34 0.34 0.34 0.36 0.37 0.36 0.36", "r²SCAN, half a hole": "0.00 0.00 0.00 0.00 0.02 0.05 0.12 0.25 0.47 0.80 1.09 1.14 0.97 0.74 0.67 0.67 0.78 0.95 0.99 0.88 0.70 0.56 0.55 0.66 0.76 0.76 0.72 0.62 0.51 0.41 0.35 0.34 0.38 0.39 0.38 0.37 0.39 0.40 0.40 0.38 0.39", "LAK, whole hole": "0.00 0.00 0.00 0.00 0.00 0.02 0.07 0.20 0.45 0.82 1.10 1.08 0.84 0.61 0.54 0.60 0.66 0.75 0.76 0.63 0.50 0.45 0.47 0.50 0.58 0.60 0.53 0.47 0.39 0.34 0.30 0.27 0.28 0.33 0.35 0.34 0.34 0.37 0.38 0.36 0.35"}, "peaks_in_eV_(and_Mb)": {"r²SCAN, whole hole": "533.2 (1.17), 536.8 (0.82), 540.2 (0.64)", "r²SCAN, half a hole": "533.3 (1.15), 536.8 (1.00), 540.2 (0.77)", "LAK, whole hole": "533.2 (1.13), 536.8 (0.77), 540.3 (0.61)"}, "edge_eV": {"r²SCAN, whole hole": 531.7, "r²SCAN, half a hole": 531.51, "LAK, whole hole": 531.63}, "mean_energy_eV": {"r²SCAN, whole hole": 538.31, "r²SCAN, half a hole": 538.38, "LAK, whole hole": 538.29}}, "absorption_with_the_defect": {"cross-section_in_Mb_at_every_0.5_eV_from_528_eV": {"r²SCAN, whole hole": "0.00 0.00 0.00 0.00 0.01 0.05 0.14 0.33 0.61 0.91 0.99 0.82 0.62 0.50 0.46 0.46 0.51 0.57 0.62 0.67 0.67 0.66 0.69 0.78 0.76 0.69 0.59 0.44 0.35 0.35 0.35 0.34 0.36 0.36 0.33 0.31 0.29 0.28 0.28 0.31 0.33", "r²SCAN, half a hole": "0.00 0.00 0.00 0.01 0.04 0.10 0.21 0.39 0.62 0.84 0.99 0.97 0.79 0.61 0.50 0.51 0.57 0.62 0.71 0.77 0.77 0.76 0.88 0.92 0.88 0.88 0.73 0.56 0.49 0.46 0.43 0.44 0.46 0.41 0.37 0.34 0.32 0.32 0.34 0.35 0.35", "LAK, whole hole": "0.00 0.00 0.00 0.00 0.01 0.05 0.16 0.35 0.63 0.91 0.96 0.80 0.61 0.50 0.46 0.46 0.52 0.58 0.62 0.66 0.64 0.62 0.64 0.73 0.72 0.66 0.56 0.42 0.34 0.35 0.35 0.34 0.34 0.34 0.32 0.30 0.29 0.27 0.27 0.31 0.33"}, "peaks_in_eV_(and_Mb)": {"r²SCAN, whole hole": "532.8 (1.00), 539.6 (0.79)", "r²SCAN, half a hole": "533.2 (1.01), 539.3 (0.93), 543.8 (0.46)", "LAK, whole hole": "532.8 (0.97), 537.5 (0.66), 539.7 (0.74)"}, "edge_eV": {"r²SCAN, whole hole": 531.32, "r²SCAN, half a hole": 531.13, "LAK, whole hole": 531.28}, "mean_energy_eV": {"r²SCAN, whole hole": 538.34, "r²SCAN, half a hole": 538.45, "LAK, whole hole": 538.28}}, "change_from_the_perfect_film_eV": {"edge": {"r²SCAN, whole hole": -0.38, "r²SCAN, half a hole": -0.38, "LAK, whole hole": -0.35}, "mean energy": {"r²SCAN, whole hole": 0.02, "r²SCAN, half a hole": 0.07, "LAK, whole hole": -0.01}}, "run_times": ["r²SCAN ground state, with core levels and field gradients, in VASP, 2 runs (161 to 162 atoms): 750 to 1,687 s each on 16 vCPUs (AMD EPYC, Intel Xeon).", "r²SCAN single point with a core hole, and its absorption at that density, in VASP, 2 runs (161 to 162 atoms): 1,551 to 2,839 s each on 16 vCPUs (AMD EPYC, Intel Xeon).", "r²SCAN single point with half a core hole, and its absorption at that density, in VASP, 2 runs (161 to 162 atoms): 1,326 to 2,521 s each on 16 vCPUs (AMD EPYC).", "LAK single point with a core hole, and its absorption at that density, in VASP, 2 runs (161 to 162 atoms): 983 to 1,825 s each on 16 vCPUs (AMD EPYC).", "LAK ground state, with core levels and field gradients, in VASP, 2 runs (161 to 162 atoms): 448 to 978 s each on 16 vCPUs (AMD EPYC)."]}